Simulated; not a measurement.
{"formula": "MoNi2Pd6", "space_group": "C2/m", "property": "relaxed structure and formation energy", "method": {"name": "r²SCAN", "program": "dft", "known_error": "On magnetic metals in our tests, it missed measured formation enthalpies by 0.08 eV per atom and volumes by 2% on average. Its competing phases and elements may have used any of our builds. Put on one zero, their energies agreed within 0.13 meV per atom in nine of ten, but about one magnetic run in fifty ended in another state."}, "notes": ["A learned potential took the relaxation's first steps, and DFT finished it. No distortion of lower symmetry was looked for, except any that an order of spins or orbitals brings, so the crystal may be unstable against one.", "The hull is built from a list of measured and predicted phases of these elements, in the same method. Most of those were relaxed by a learned potential and then loosely by DFT, which in a few left the potential's cell as it was.", "In our tests the cohesive energies of 22 transition metals missed by 0.4 eV per atom on average, and a compound carries its elements' errors in proportion.", "The states at the Fermi level are averaged over about 0.1 eV.", "A label such as Pd1 counts that element's sites, in the structure's order.", "The formation energy is relative to bcc Mo, ferromagnetic fcc Ni and fcc Pd (ferromagnetic in r²SCAN, unlike the real metal; the moments lower that metal by about 10 meV per Pd atom).", "Our list of phases has no other structure of this formula, so none was compared.", "r²SCAN can give a metal moments that are too large, or that the real one lacks, and can choose the wrong order."], "caution": "Some of these results are doubtful; see the notes after them.", "structure": {"cell": {"a": 11.745, "b": 2.725, "c": 8.129, "beta": 103.88}, "sites": [["Mo", "2a", 0, 0, 0], ["Ni", "4i", 0.3381, 0, 0.7869], ["Pd", "4i", 0.0072, 0, 0.3265], ["Pd", "4i", 0.3283, 0, 0.4364], ["Pd", "4i", 0.3337, 0, 0.1091]], "relaxed_in": "r²SCAN", "before_relaxation": {"source": "a calculated one from the Alexandria database", "space_group": "C2/m", "cell": {"a": 11.808, "b": 2.763, "c": 8.235, "beta": 103.93}, "sites": [["Mo", "2a", 0, 0, 0], ["Ni", "4i", 0.3394, 0, 0.7886], ["Pd", "4i", 0.0071, 0, 0.3267], ["Pd", "4i", 0.3281, 0, 0.4361], ["Pd", "4i", 0.3337, 0, 0.1093]]}}, "values": {"formation_energy_eV_per_atom": 0.006, "energy_above_hull_meV_per_atom": 81, "cohesive_energy_eV_per_atom": 4.39, "band_gap_eV": 0.0, "states_at_fermi_level_per_eV_per_atom": 1.03, "unenhanced_sommerfeld_coefficient_mJ_per_K2_per_mol_of_atoms": 2.42, "density_g_per_cm3": 11.2, "volume_Å3_per_atom": 14.03, "magnetic_order": "antiferromagnetic", "kind_of_order_is_decided_in_this_method": false, "net_moment_μB_per_formula_unit": 0.0, "dimensions_of_bonding": 3, "is_polar": false, "nearest_neighbours_Å": {"Ni–Pd": 2.61, "Mo–Ni": 2.63, "Pd–Pd": 2.68}, "neighbours": {"Mo": "4 Ni at 2.63 Å, 6 Pd (2 at 2.64 and 4 at 2.70 Å) and 2 Mo at 2.72 Å [cuboctahedron]", "Ni": "8 Pd at 2.61 to 2.82 Å, 2 Mo at 2.63 Å and 2 Ni at 2.72 Å [cuboctahedron]", "Pd1": "2 Ni at 2.61 Å, 1 Mo at 2.64 Å and 9 Pd at 2.72 to 2.87 Å [cuboctahedron]", "Pd2": "9 Pd at 2.68 to 2.82 Å and 3 Ni (2 at 2.70 and 1 at 2.82 Å) [cuboctahedron]", "Pd3": "3 Ni (1 at 2.63 and 2 at 2.73 Å), 7 Pd (3 at 2.68 and 4 at 2.72 Å) and 2 Mo at 2.70 Å [cuboctahedron]"}, "lowest_mixture_of_other_formulas": [{"formula": "MoPd8", "space_group": "I4/mmm", "share_of_atoms": 0.75, "formation_energy_eV_per_atom": -0.092, "structure_is_from": "Alexandria"}, {"formula": "Ni", "share_of_atoms": 0.139}, {"formula": "MoNi3", "space_group": "Pmmn", "share_of_atoms": 0.111, "formation_energy_eV_per_atom": -0.054, "structure_is_from": "the Materials Project"}], "energy_above_that_mixture_meV_per_atom": 81}, "notes_on_the_results": {"notes": ["The magnetic order is undecided, since the lowest states are too close to rank with confidence."]}, "run_times": {"relaxation_and_ground_state": ["The learned potential PET-OMat, first guess at the structure, which DFT may not use (9 atoms): 10 s on 4 vCPUs (AMD EPYC).", "r²SCAN single point, 2 runs (9 atoms): 32 s (400 k-points, light settings) and 36 s (80 k-points, spin-polarised) on 4 vCPUs (Intel Xeon).", "r²SCAN single point, 13 runs (spin-polarised): from 9 s (9 atoms, 400 k-points, light settings) to 82 s (18 atoms, 216 k-points, light settings) on 16 vCPUs, summing to 5.7 min.", "r²SCAN relaxation (9 atoms, 400 k-points, spin-polarised, 5 steps): 51 s on 16 vCPUs (Intel Xeon).", "r²SCAN single point, 4 runs (18 atoms, spin-polarised, light settings): from 76 s (200 k-points) to 6.1 min (240 k-points) on 16 vCPUs, summing to 10 min.", "r²SCAN single point with band energies (18 atoms, 432 k-points, bands at 261 k-points, spin-polarised): 1.7 min on 16 vCPUs (AMD EPYC).", "Together these used 5.0 vCPU-hours."]}}